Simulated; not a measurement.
{"formula": "Sr3Pt4Al4", "space_group": "Cmcm", "property": "relaxed structure and formation energy", "method": {"name": "r²SCAN", "program": "our DFT code", "known_error": "On alloys and other crystals with few anions or none in our tests, it missed measured formation enthalpies by 0.05 eV per atom and volumes by 1.5% on average. Its competing phases and elements may have used any of our builds. Put on one zero, their energies agreed within 0.13 meV per atom in nine of ten, but about one magnetic run in fifty ended in another state."}, "notes": ["A learned potential took the relaxation's first steps, and DFT finished it. No distortion of lower symmetry was looked for, except any that an order of spins or orbitals brings, so the crystal may be unstable against one.", "The values with spin–orbit coupling rest on a further run, with no atom moved. All the others leave it out. In our tests on six compounds, our DFT code and VASP differed by 0.01 eV per atom on average in the coupling's effect on the formation energy.", "The hull is built from a list of measured and predicted phases of these elements, in the same method. Most of those were relaxed by a learned potential and then loosely by DFT, which in a few left the potential's cell as it was.", "In our tests the cohesive energies of 22 transition metals missed by 0.4 eV per atom on average, and a compound carries its elements' errors in proportion.", "The states at the Fermi level are averaged over about 0.1 eV.", "A label such as Sr1 counts that element's sites, in the structure's order.", "The formation energy is relative to fcc Sr (ferromagnetic in r²SCAN, unlike the real metal; the moments lower that metal by about 8 meV per Sr atom), fcc Pt and fcc Al.", "Our list of phases has no other structure of this formula, so none was compared."], "structure": {"cell": {"a": 10.889, "b": 7.947, "c": 11.34}, "sites": [["Sr", "4c", 0, 0.0546, 0.25], ["Sr", "8e", 0.2198, 0, 0], ["Pt", "8f", 0, 0.2681, 0.5693], ["Pt", "8g", 0.1832, 0.3712, 0.25], ["Al", "8f", 0, 0.4222, 0.1197], ["Al", "8g", 0.1365, 0.6804, 0.25]], "relaxed_in": "r²SCAN", "before_relaxation": {"source": "a guess, made by putting other elements into another crystal's structure, and relaxing or resizing it with learned potentials", "space_group": "Cmcm", "cell": {"a": 10.79, "b": 7.93, "c": 11.548}, "sites": [["Sr", "4c", 0, 0.05, 0.25], ["Sr", "8e", 0.2193, 0, 0], ["Pt", "8f", 0, 0.272, 0.5679], ["Pt", "8g", 0.1857, 0.3644, 0.25], ["Al", "8f", 0, 0.4161, 0.1209], ["Al", "8g", 0.1336, 0.6736, 0.25]]}}, "values": {"formation_energy_eV_per_atom": -0.982, "energy_above_hull_meV_per_atom": 21, "cohesive_energy_eV_per_atom": 4.84, "band_gap_eV": 0.0, "states_at_fermi_level_per_eV_per_atom": 0.48, "unenhanced_sommerfeld_coefficient_mJ_per_K2_per_mol_of_atoms": 1.14, "density_g_per_cm3": 7.79, "volume_Å3_per_atom": 22.3, "magnetic_order": "none", "formation_energy_with_spin_orbit_eV_per_atom": -0.961, "band_gap_with_spin_orbit_eV": 0.0, "states_at_fermi_level_with_spin_orbit_per_eV_per_atom": 0.43, "dimensions_of_bonding": 3, "is_polar": false, "nearest_neighbours_Å": {"Pt–Al": 2.47, "Sr–Pt": 3.19}, "neighbours": {"Sr1": "6 Pt (2 at 3.21, 2 at 3.28 and 2 at 3.74 Å), 4 Al (2 at 3.27 and 2 at 3.32 Å) and 4 Sr at 3.74 Å", "Sr2": "6 Pt (2 at 3.19, 2 at 3.30 and 2 at 3.65 Å), 6 Al (2 at 3.40, 2 at 3.54 and 2 at 3.91 Å) and 4 Sr (2 at 3.74 and 2 at 4.03 Å)", "Pt1": "4 Al (1 at 2.47, 1 at 2.53 and 2 at 2.56 Å) and 5 Sr (1 at 3.28, 2 at 3.30 and 2 at 3.65 Å)", "Pt2": "4 Al (1 at 2.48, 1 at 2.51 and 2 at 2.52 Å) and 4 Sr (2 at 3.19, 1 at 3.21 and 1 at 3.74 Å)", "Al1": "4 Pt (1 at 2.47, 2 at 2.52 and 1 at 2.53 Å), 4 Al (2 at 2.93, 1 at 2.96 and 1 at 2.98 Å) and 3 Sr (1 at 3.27 and 2 at 3.40 Å)", "Al2": "4 Pt (1 at 2.48, 1 at 2.51 and 2 at 2.56 Å), 3 Al (2 at 2.93 and 1 at 2.97 Å) and 3 Sr (1 at 3.32 and 2 at 3.54 Å)"}, "shortest_distances_of_other_pairs_Å": {"Pt–Pt": 3.99}, "lowest_mixture_of_other_formulas": [{"formula": "SrPtAl", "space_group": "P4/nmm", "share_of_atoms": 0.545, "formation_energy_eV_per_atom": -0.947, "structure_is_from": "Alexandria"}, {"formula": "SrPt2Al2", "space_group": "I4/mmm", "share_of_atoms": 0.455, "formation_energy_eV_per_atom": -1.071, "structure_is_from": "OQMD"}], "energy_above_that_mixture_meV_per_atom": 21}, "notes_on_the_results": {"notes": ["The relaxed crystal is itself among the listed phases, one built by analogy with a form of Ba₃Pt₄Al₄.", "No lower state came from starting with parallel spins."]}, "run_times": {"relaxation_and_ground_state": ["The learned potential PET-MAD, first guess at the structure, which DFT may not use (22 atoms): 19 s on 4 vCPUs (AMD EPYC).", "Our DFT code, r²SCAN single point (22 atoms, 18 k-points, spin-polarised): 36 s on 4 vCPUs (Intel Xeon).", "Our DFT code, r²SCAN single point, 4 runs (22 atoms): from 5 s (96 k-points, light settings) to 41 s (240 k-points) on 16 vCPUs, summing to 86 s.", "Our DFT code, r²SCAN relaxation (22 atoms, 96 k-points, 6 steps): 18 s on 16 vCPUs (Intel Xeon).", "Our DFT code, r²SCAN single point with band energies (22 atoms, 96 k-points, bands at 97 k-points): 24 s on 16 vCPUs (Intel Xeon).", "Our DFT code, r²SCAN single point with density of states (22 atoms, 63 k-points, 504-point k-mesh for the density of states): 28 s on 16 vCPUs (Intel Xeon).", "Our DFT code, r²SCAN+SOC single point with density of states (22 atoms, 63 k-points, 504-point k-mesh for the density of states): 4.1 min on 16 vCPUs (Intel Xeon).", "Together these used 1.8 vCPU-hours."]}}